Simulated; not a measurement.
{"formula": "Ba3Pu2O7", "space_group": "C2/m", "property": "Bader charges", "method": {"name": "r²SCAN+U (U = 1 eV on Pu), with Bader's analysis of the density", "program": "our DFT code", "known_error": "In our tests on over 100 crystals, our DFT code's and VASP's mean charges of an element differed by 0.01 e in the median, and by about 0.3 e at most, in perchlorates, where our DFT code's match a calculation with all the electrons."}, "notes": ["Sites are numbered by element in the order of the structure's list, and are given only where an element's atoms differ by 0.05 e or more.", "A Bader charge is not an oxidation state: in a salt it's usually smaller, and in an alloy it also counts how the atoms share the space.", "Our own script averages the atoms' charges, and gives any maximum of the density on a bond between two like atoms of a non-metal or metalloid to those atoms.", "The values leave out spin–orbit coupling.", "The remaining notes are on the crystal's structure and ground state.", "An order of f orbitals can distort a crystal far more here than it really does.", "With spin–orbit coupling a gap in r²SCAN+U is usually too narrow, so it needn't be nearer the real one than the gap without.", "r²SCAN+U can choose the wrong magnetic order, or give one to a crystal that really has none."], "caution": "The crystal's structure or ground state is in some doubt; see the notes after the results.", "structure": {"cell": {"a": 6.284, "b": 6.231, "c": 11.531, "beta": 105.58}, "sites": [["Ba", "2a", 0, 0, 0], ["Ba", "4i", 0.1764, 0, 0.3738], ["Pu", "4i", 0.399, 0, 0.8006], ["O", "2b", 0, 0.5, 0], ["O", "4i", 0.2812, 0, 0.6016], ["O", "8j", 0.1496, 0.2491, 0.8041]], "relaxed_in": "r²SCAN+U (U = 1 eV on Pu)", "starting_structure": "a calculated one from the Alexandria database"}, "values": {"mean_charges_e": {"Ba": 1.56, "Pu": 2.37, "O": -1.35}, "charges_of_unlike_sites_e": {"Ba1": 1.59, "Ba2": 1.54, "O1": -1.32, "O2": -1.38, "O3": -1.33}, "mean_basin_volumes_Å3": {"Ba": 25.5, "Pu": 15.4, "O": 15.7}}, "ground_state": {"method": "r²SCAN+U", "program": "our DFT code", "energy_above_hull_meV_per_atom": 25, "magnetic_order": "antiferromagnetic"}, "notes_on_the_results": {"notes": ["The remaining notes are on the crystal's structure and ground state.", "The crystal's relaxation began in space group I4/mmm with 12 atoms in the primitive cell, and didn't keep that symmetry.", "The crystal lies 25 meV per atom above another structure of this formula, one built by analogy in space group Cmcm.", "The ground state's moments on plutonium are the spins alone, without the orbital moments that spin–orbit coupling brings. The real moments on plutonium, and their order, may be quite different, or they may vanish.", "In rougher runs, whose k-points may differ, another magnetic order lies only 1.9 meV per Pu above the one that is given, and has a gap in r²SCAN+U that is about 0.4 eV narrower."]}, "run_times": {"this_property": ["Our DFT code, r²SCAN+U single point with Bader charges (24 atoms, 90 k-points, spin-polarised): 26 s on 16 vCPUs (AMD EPYC)."]}}